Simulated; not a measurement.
{"formula": "Ni2VSe3", "space_group": "P2_1/m", "property": "magnetic ground state among collinear orders", "method": {"name": "r²SCAN+rVV10", "program": "dft", "known_error": "On metals of V to Ni other than oxides and halides in our tests, it told rightly whether a magnet has a net moment or is an antiferromagnet in 82 of 96, made strong magnets' net moments 14% too large on average, and gave moments to 13 of 22 that have no magnetic order. Its competing phases and elements may have used any of our builds. Put on one zero, their energies agreed within 0.13 meV per atom in nine of ten, but about one magnetic run in fifty ended in another state."}, "notes": ["The moments are spins alone, and a site's is that within a sphere whose radius is about 0.4 of its atom's shortest bond.", "A label such as Ni1 counts that element's sites, in the structure's order.", "Plain r²SCAN's moments in the antiferromagnetic metals that we tested were about right where the measured ones are large, but 1 to 2 μB too high where those are about 2 μB or less. Plain r²SCAN also gives moments, small or large, to many metals that have no magnetic order.", "Without a U, r²SCAN+rVV10 can turn an insulating sulfide or selenide with moments into a metal, as r²SCAN did GaV₄S₈ in our tests, though most such metals had no gap in HSE06 either."], "caution": "Some of these results are doubtful; see the notes after them.", "structure": {"cell": {"a": 6.826, "b": 3.511, "c": 9.415, "beta": 103.95}, "sites": [["Ni", "2e", 0.0599, 0.25, 0.4304], ["Ni", "2e", 0.5948, 0.25, 0.0866], ["V", "2e", 0.216, 0.25, 0.7056], ["Se", "2e", 0.5667, 0.25, 0.8292], ["Se", "2e", 0.7186, 0.25, 0.4865], ["Se", "2e", 0.9469, 0.25, 0.1742]], "relaxed_in": "r²SCAN+rVV10", "starting_structure": "a calculated one from the Open Quantum Materials Database"}, "values": {"magnetic_order": "antiferromagnetic", "kind_of_order_is_decided_in_this_method": true, "net_moment_μB_per_formula_unit": 0.0, "site_moments_μB": {"Ni1": [0.42, -0.42], "Ni2": [0.47, -0.47], "V": [0.92, -0.92], "Se1": [0.08, -0.08], "Se2": [0.07, -0.07], "Se3": [0.08, -0.08]}, "list_of_orders": [{"order": "the ground state's order (spins opposed in none of the Ni2–Ni2 pairs at 2.53 Å, all of the Ni1–V pairs at 2.54 Å, all of the Ni2–V pairs at 2.71 Å, all of the Ni1–Ni2 pairs at 5.47 Å and none of the Ni2–V pairs at 6.20 Å)", "energy_meV_per_magnetic_atom": -4.0}, {"order": "spins opposed in none of the Ni2–Ni2 pairs at 2.53 Å, all of the Ni2–V pairs at 2.71 Å and none at 6.20 Å (0.4 μB on only half of the Ni)", "energy_meV_per_magnetic_atom": -2.2}, {"order": "spins opposed in none of the Ni2–Ni2 pairs at 2.53 Å, all of the Ni2–V pairs at 2.71 Å and all at 6.20 Å (0.4 μB on only half of the Ni)", "energy_meV_per_magnetic_atom": -0.6}, {"order": "Ni opposed to V (spins opposed in none of the Ni2–Ni2 pairs at 2.53 Å, all of the Ni1–V pairs at 2.54 Å, all of the Ni2–V pairs at 2.71 Å, none of the Ni1–Ni2 pairs at 5.47 Å and all of the Ni2–V pairs at 6.20 Å)", "energy_meV_per_magnetic_atom": 0}]}, "ground_state": {"method": "r²SCAN+rVV10", "program": "dft", "energy_above_hull_meV_per_atom": 52}, "notes_on_the_results": {"notes": ["By their coarse meshes of k-points, the list's energies can be several meV off.", "Spins are parallel out to 2.53 Å, and opposed in all of the Ni2–V pairs at 2.71 Å and in none of the Ni2–Ni2 pairs at 3.51 Å. That leaves out the Ni atoms with smaller moments.", "This is the lowest state found from 47 collinear starts. The list's distances and energies, per magnetic atom, are from rougher runs with fewer k-points, on the structure relaxed from parallel spins. With the two compared states relaxed and with the full k-points, this state lies 4.7 meV per magnetic atom below the state that parallel spins led to. Some spins of a parallel start turned over by themselves, so there is no relaxed parallel state to compare with. The list leaves out further states, from +0.7 up. The atoms that count as magnetic here are half of the Ni and all of the V."]}}